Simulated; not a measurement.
{"formula": "Pd5Ag6", "space_group": "C2/m", "property": "plasma frequency and Fermi velocity", "method": {"name": "r²SCAN", "program": "The DFT code and BoltzTraP2 26.3.1", "known_error": "In our tests on 28 metals, its plasma frequencies missed the measured ones by 13% in the median and were mostly too high, most of all in the magnets Fe and FeSn, at 1.7 and 2.6 times the measured."}, "notes": ["BoltzTraP2 interpolated the bands from 6852 irreducible k-points. The sums over the Fermi surface are at 300 K, without spin–orbit coupling. The plasma frequency is Drude's, unscreened. All electrons are taken to have one mean free path λ, which isn't calculated. Correlations that make electrons heavier are left out."], "values": {"plasma_frequency_eV": 4.89, "rms_fermi_velocity_1e5_m_per_s": 6.66, "resistivity_times_mean_free_path_1e-16_ohm_m2": 15.1, "lowest_plasma_frequency_eV": 4.43, "highest_plasma_frequency_eV": 5.25, "resistivity_times_mean_free_path_along_best_axis_1e-16_ohm_m2": 13.5, "resistivity_times_mean_free_path_along_worst_axis_1e-16_ohm_m2": 19.3}, "structure": {"cell": {"a": 8.127, "b": 10.441, "c": 4.718, "beta": 113.3}, "sites": [["Pd", "2a", 0, 0, 0], ["Pd", "4g", 0, 0.2698, 0], ["Pd", "4h", 0, 0.1308, 0.5], ["Ag", "4i", 0.3111, 0, 0.8607], ["Ag", "8j", 0.1892, 0.3571, 0.6399]], "relaxed_in": "r²SCAN", "starting_structure": "a calculated one from the Alexandria database"}, "ground_state": {"method": "r²SCAN", "program": "dft", "energy_above_hull_meV_per_atom": 81, "magnetic_order": "none"}, "notes_on_the_results": {"notes": ["The plasma frequency is 5.25 eV along b, 4.96 at 19° from c and 4.43 at 19° from the normal to the bc plane, with a root mean square of 4.89. On their own k-mesh, these sums have 0.34 states per eV and atom at the Fermi level.", "The resistivity times λ is 13.5 × 10⁻¹⁶ Ω m² along b, 13.7 at 7° from c and 19.3 at 7° from the normal to the bc plane, with a harmonic mean of 15.1."]}, "run_times": {"this_property": ["r²SCAN single point with band energies, 20 runs (11 atoms, 256 k-points): from 20 s (bands at 126 k-points) to 71 s (bands at 801 k-points) on 16 vCPUs (Intel Xeon), summing to 15 min.", "BoltzTraP2, band interpolation and Boltzmann transport, 4 runs (11 atoms, 7 bands): from 8 s (126 irreducible k-points) to 32 s (2,405 irreducible k-points) on 4 vCPUs (AMD EPYC), summing to 57 s.", "BoltzTraP2, band interpolation and Boltzmann transport (11 atoms, 7 bands, 6,852 irreducible k-points): 1.9 min on 32 vCPUs (AMD EPYC).", "Together these used 5.0 vCPU-hours."]}}